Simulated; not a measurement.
{"subject": "InGaZnO₄ with Nb on 6.25% of the Ga sites (7.7×10²⁰ cm⁻³)", "series": ["Dopants on 6.25% of the Ga sites of InGaZnO₄ (7.7×10²⁰ cm⁻³)", "Nb on Ga in InGaZnO₄"], "host": {"name": "InGaZnO₄", "space_group": "R3m", "conventional_vectors_ang": {"a": [-1.655, 2.867, 0.0], "b": [3.311, 0.0, 0.0], "c": [0.0, 0.0, -25.765]}, "about": "Its lattice was relaxed beforehand in our DFT code, with r²SCAN. It's a crystal with its Ga and Zn in separate layers. Real IGZO has those mixed, and in transistors is mostly amorphous.", "conduction_edge_at": "Γ", "valence_edge_at": "0.33 of the way from Γ to Z"}, "cell": {"about": "One neutral dopant in a periodic cell with the undoped lattice, so the dopants form an ordered array, all of them substitutional, with no pairs, clusters or compensating defects. It doesn't show whether so much can be dissolved, or how much of it would be active in a real sample. In particular, one neutral dopant can't form a negative DX centre by taking another's electron.", "formula": "Zn16In16Ga15O64Nb", "nearest_dopants_apart_ang": 11.5, "vectors_ang": [[-6.621, 3.823, 8.588], [6.621, 3.823, 8.588], [0.0, 7.646, -8.588]]}, "structure": {"method": "r²SCAN in VASP 6.6.1 (our patched build), on a k-mesh of 3×3×3, through Γ, with our own optimiser. PBEsol first relaxed 6 starts with no symmetry in a cell of 63 atoms: the dopant on its site, with its neighbours moved out or in, with a bond broken in either of two ways, and shaken. r²SCAN then relaxed the lowest few there, each with the symmetry that it nearly had, and the best once more with no symmetry and a bond stretched. That search was repeated in a cell of 28 atoms, where free electrons cost more, and its best form, if new, was tried too. The lowest, and up to five others that might be lower at this concentration, were then relaxed in this cell. A form with less symmetry is taken only if it's lower by about 0.03 eV. In r²SCAN, a dopant whose valence differs from the replaced atom's began with a moment, and unless one is given lost it, or was lower without it. A hybrid's own relaxation, which wasn't run, might trap a carrier that this leaves free.", "known_error": "The search can miss a lower form for a dopant with two or more spare electrons. ", "site": "Ga site, beside 5 O", "point_group": "m", "keeps_the_site's_symmetry": false, "dopant's_move_ang": 0.09, "bonds_ang": ["O 1.886", "O 1.963", "O 1.963", "O 2.041", "O 2.066"], "moment_bohr_magnetons": 0.89, "the_replaced_atom's_bonds_ang": ["O 1.911", "O 1.911", "O 1.911", "O 1.954", "O 1.971"], "atoms_near_the_dopant_ang": ["Nb 0.000 0.000 0.000", "O 0.000 -1.886 0.012", "O -1.657 1.054 -0.007", "O 1.657 1.053 -0.007", "O 0.000 0.102 2.039", "O 0.000 0.089 -2.065", "Zn 0.000 -1.875 -2.611", "Zn -1.691 1.065 -2.590", "Zn 1.691 1.065 -2.590", "Ga -1.719 -2.843 0.018", "Ga 1.718 -2.843 0.018", "Ga -3.350 0.083 0.013", "Ga 3.350 0.083 0.013", "Ga 1.664 2.994 0.014", "Ga -1.664 2.994 0.014", "In 0.000 -1.841 3.121", "In -1.671 1.055 3.104", "In 1.671 1.055 3.104", "O -1.637 -2.765 1.955", "O 1.637 -2.765 1.955", "O 1.636 -2.777 -1.940", "O -1.637 -2.777 -1.940", "O -3.319 -1.826 -0.010", "O 3.319 -1.826 -0.010", "O -3.287 0.092 1.955", "O 3.287 0.092 1.955", "O 3.300 0.097 -1.948", "O -3.300 0.097 -1.948", "O 1.651 2.938 1.960", "O -1.651 2.937 1.960", "O 1.659 2.942 -1.952", "O -1.659 2.942 -1.952", "O 0.000 3.917 -0.012"], "other_forms": [{"energy_over_it_eV": 0.01, "site": "Ga site, beside 5 O", "point_group": "m", "keeps_the_site's_symmetry": false, "dopant's_move_ang": 0.08, "bonds_ang": ["O 1.912", "O 1.912", "O 1.984", "O 2.042", "O 2.067"], "moment_bohr_magnetons": 0.88}], "notes": ["Another site or form lies close, and the other methods might prefer it."]}, "lattice_strain": {"method": "r²SCAN in VASP 6.6.1 (our patched build): the doped cell's stress, less the undoped cell's and corrected for the plane waves' cutoff and the forces left on its atoms, over the host's stiffness. This is the strain that would free the cell, to first order, averaged over the dopant's orientations. It includes the free carriers' own effect. The bands below are at the undoped lattice, and the gap's further change is the undoped host's under this strain, in r²SCAN.", "known_error": "Against measured lattices, for 17 dopants in Si, Ge, diamond, GaAs, GaSb and two oxides, the median error in the strain over the dopants' density was 0.25 Å³, or 9%, with every sign right, which passed our check. In those oxides, Nb's in SrTiO₃ was 1% too large, and Sn's in In₂O₃ 37% too small. It has no layered host.", "mean_linear_strain_percent": 0.32, "by_axis_percent": {"across c": 0.34, "along c": 0.278}, "linear_strain_over_the_dopants'_density_ang3": 4.17, "gap's_further_change_eV": -0.036}, "bands": {"method": "Each method is a self-consistent run in VASP 6.6.1 (our patched build) on the structure above, with a Gaussian smearing of 0.08 eV and no spin–orbit coupling. Our own script unfolds its orbitals by projecting them on the host's Bloch states. A doped cell's band edge is where most of the weight of the host's edge state has gone, so the dopant's own states may lie in the gap beyond it. Where the dopant splits degenerate states, an edge or valley is the mean of those that fold onto one k-point of the cell. Changes are from the same cell with no dopant, and an edge's own shift is against the mean potential at the cores of the host's atoms beyond the dopant's neighbours. A share on an atom is that of the weight within all the atoms' spheres. Carriers count as free where over half of their orbital (or 35%, if that gives a whole number of them) lies on the host's few states nearest the edge, or nearly all on its nearest dozen, and the edge itself holds some. Two filled orbitals that share one such state evenly count as one. The plane waves reach 430 eV, with the PAW files Ga_d_GW, In_d_GW, Nb_sv, O_GW and Zn_GW. The undoped host's Fermi surface for that many carriers comes from fine k-meshes of its primitive cell, in the same method, at 0 K, and gives the rigid bands' values. The unfolded band's shift and slope at one pair of k-points then give the values with the dopant, and those with the same carriers in a uniform background in its place. Those points lie away from the array's Bragg planes, on HSE06's surface for the nearest of 0.5, 1, 2 or 3 carriers in the cell. An ordered array also slows an orbital just by mixing in the host's states that it folds nearby, as a random alloy wouldn't. So the slope is divided by that which the same mixture of up to 14 of the nearest would have in the rigid bands. The Fermi level and the edges keep the array's repulsion between those states, except among nearly level ones, whose mean is taken. The optical mass is ne²/ε₀ωp², with ωp unscreened, so a measured plasma edge lies lower by about √ε∞. It has no enhancement by phonons. None of these functionals has the carriers' dynamical screening, which narrows a real doped crystal's gap, and only the hybrid has part of their exchange. The absorption edge is the lowest vertical transition that the carriers don't block, whether or not it's allowed, with no excitons or band tails. The band that holds no carriers is taken to shift as its edge does. The array folds host states near the conduction edge onto each other, and the dopant's self-consistent potential mixes them. The scattering potential is the root-mean-square matrix element between those that first become nearly level, about 1.09 eV from the edge and 0.60 Å⁻¹ apart, times the cell's volume. Where a second band is nearly level at the same wavevector, the mean includes the element with it too, which may be zero by symmetry. In the Born approximation the rate of scattering between them goes as its square. It isn't a mobility, and says nothing of scattering between other states. It's left out where the dopant mixes them strongly with further levels. Levels are from the doped cell's valence edge, and their ranges are over the k-points that were run. The dopant's own are the states with over a quarter of their weight on it, within the energies that were looked at.", "known_error": "The masses missed our check against measured plasma energies: for 10 pairs of host and dopant, HSE06's median error was 32%, and the meta-GGAs' 19 to 34%. In HSE06, Mo in In₂O₃ got no mass, and counts as a miss. P in Ge was within 1%, Sn in In₂O₃ about 10% too light, C in GaAs 45% too heavy, and Nb in SrTiO₃ 65% too light. Two labs' masses for Al in ZnO themselves differ by a factor of 1.8. The rise of the absorption edge, or of the Fermi level over the valence edge, missed our check: for 10 donors in oxides and GaN, HSE06's was always above the measured one, by a median of 0.24 eV, or 82%, and the meta-GGAs' by 0.23 to 0.29 eV. It had the right order in 39 of the 41 pairs of one lab's samples that differ by over 0.05 eV. The gap's narrowing by carriers missed our check: for Si in β-Ga₂O₃ and Zn in GaAs, HSE06 gave only about 12% of that inferred from measurements, and the meta-GGAs about 5%. Which of a dopant's carriers are bound, and its own levels, weren't checked against measurements, and one dopant in a cell can't be a mixture of charge states. Mo on 6.25% of In₂O₃'s In sites has no free electrons here in HSE06, though measured Mo-doped films have 2 to 5×10²⁰ cm⁻³. In our tests on F in ZnO and Al in Si, a cutoff of 620 eV with finer grids moved the meta-GGAs' change of gap, Fermi level and mass by at most 1%. For Al in 54 atoms of Si, a finer k-mesh moved HSE06's by 3%, 1% and under 1%. The array's shape matters. For 147 dopants in two shapes of cell, scaled to one concentration, r²SCAN's change of gap differed by a median of 0.012 eV (28% of it), and for one in ten by over 0.04 eV, or more than its own size. Between two shapes of cell, for 120 donors and acceptors in r²SCAN, the dopant's effect on the Fermi level differed by a median of 0.006 eV (2% of its depth), and for one in ten by over 0.04 eV (9%). Its effect on the mass differed by under 4% of the mass for nine in ten. ", "r²SCAN, a meta-GGA": {"k_mesh": "3×3×3, through Γ", "spin": "It was started with a moment, and the array's moments are all parallel. An edge's level is the two spins' mean.", "outcome": "Each dopant gives 1 free electron to the host's conduction band, or 7.7×10²⁰ cm⁻³.", "moment_bohr_magnetons": {"cell": 0.89, "in_the_dopant's_sphere": 0.68, "in_its_neighbours'": 0.04}, "undoped_gap_eV": 1.746, "gap_change_eV": 0.054, "conduction_edge": {"shift_eV": 0.025, "weight_kept_percent": 98, "on_the_dopant_percent": 0.5, "minority_spin_over_majority_eV": 0.008}, "valence_edge": {"shift_eV": -0.029, "weight_kept_percent": 95, "on_the_dopant_percent": 0.1, "minority_spin_over_majority_eV": 0.003}, "free_electrons": {"undoped_in_a_uniform_background": {"gap_change_eV": -0.001, "fermi_level_above_the_conduction_edge_eV": 1.003, "absorption_edge's_rise_eV": 1.003, "optical_mass_in_electron_masses": 0.389, "unscreened_plasma_energy_eV": 1.65}, "undoped_with_rigid_bands": {"fermi_level_above_the_conduction_edge_eV": 1.0, "absorption_edge's_rise_eV": 1.001, "optical_mass_in_electron_masses": 0.39, "optical_mass_by_axis": {"across c": 0.388, "along c": 0.394}, "unscreened_plasma_energy_eV": 1.65, "states_at_the_fermi_level_per_eV_cm3": 1.5e+21}}, "scattering_potential_for_electrons_eV_ang3": 42.0, "dopant's_own_levels": [{"shell": "d", "lies": "in the conduction band", "spin": "majority", "mean_eV": 2.75, "range_eV": [2.75, 2.76], "filled_percent": 89, "on_the_dopant_percent": 75}, {"shell": "d", "lies": "in the conduction band", "spin": "majority", "mean_eV": 3.92, "range_eV": [3.59, 4.27], "filled_percent": 0, "on_the_dopant_percent": 59}, {"shell": "d", "lies": "in the conduction band", "spin": "minority", "mean_eV": 4.32, "range_eV": [3.95, 4.66], "filled_percent": 0, "on_the_dopant_percent": 56}], "energies_looked_at_eV": [-1.1, 5.3], "notes": ["We couldn't follow the unfolded band at the sampled k-points, where the dopant mixes strongly with it or another band crosses it, so it's given no Fermi level or mass."]}, "TASK, a meta-GGA made for band gaps": {"k_mesh": "3×3×3, through Γ", "spin": "It was started with a moment, and the array's moments are all parallel. An edge's level is the two spins' mean.", "outcome": "Each dopant gives 1 free electron to the host's conduction band, or 7.7×10²⁰ cm⁻³.", "moment_bohr_magnetons": {"cell": 1.02, "in_the_dopant's_sphere": 0.82, "in_its_neighbours'": -0.01}, "undoped_gap_eV": 2.672, "gap_change_eV": 0.033, "conduction_edge": {"shift_eV": 0.004, "weight_kept_percent": 98, "on_the_dopant_percent": 0.5, "minority_spin_over_majority_eV": 0.019}, "valence_edge": {"shift_eV": -0.03, "weight_kept_percent": 96, "on_the_dopant_percent": 0.1, "minority_spin_over_majority_eV": 0.004}, "free_electrons": {"with_the_dopant": {"fermi_level_above_the_conduction_edge_eV": 0.897, "fermi_level_above_the_valence_edge_eV": 3.602, "absorption_edge's_rise_eV": 0.931, "optical_mass_in_electron_masses": 0.409, "unscreened_plasma_energy_eV": 1.61}, "undoped_in_a_uniform_background": {"gap_change_eV": -0.023, "fermi_level_above_the_conduction_edge_eV": 0.925, "absorption_edge's_rise_eV": 0.905, "optical_mass_in_electron_masses": 0.398, "unscreened_plasma_energy_eV": 1.63}, "undoped_with_rigid_bands": {"fermi_level_above_the_conduction_edge_eV": 0.918, "absorption_edge's_rise_eV": 0.921, "optical_mass_in_electron_masses": 0.401, "optical_mass_by_axis": {"across c": 0.396, "along c": 0.413}, "unscreened_plasma_energy_eV": 1.62, "states_at_the_fermi_level_per_eV_cm3": 1.5e+21}}, "band_at_the_fermi_surface": {"slope_over_the_undoped_band's": 0.98, "with_only_the_seven_nearest_put_down_to_the_array": 0.98, "with_the_array's_own_slowing": 0.98, "weight_kept_percent": 98, "on_the_dopant_percent": 0.9, "mostly_in_its_shell": "d", "on_the_replaced_atom_when_undoped_percent": 1.1}, "scattering_potential_for_electrons_eV_ang3": 51.0, "dopant's_own_levels": [{"shell": "d", "lies": "in the conduction band", "spin": "majority", "mean_eV": 3.08, "range_eV": [3.08, 3.08], "filled_percent": 100, "on_the_dopant_percent": 76}, {"shell": "d", "lies": "in the conduction band", "spin": "majority", "mean_eV": 4.02, "range_eV": [3.99, 4.11], "filled_percent": 0, "on_the_dopant_percent": 71}, {"shell": "d", "lies": "in the conduction band", "spin": "majority", "mean_eV": 4.69, "range_eV": [4.57, 4.77], "filled_percent": 0, "on_the_dopant_percent": 58}, {"shell": "d", "lies": "in the conduction band", "spin": "minority", "mean_eV": 4.75, "range_eV": [4.65, 4.84], "filled_percent": 0, "on_the_dopant_percent": 66}, {"shell": "d", "lies": "in the conduction band", "spin": "minority", "mean_eV": 5.32, "range_eV": [5.13, 5.53], "filled_percent": 0, "on_the_dopant_percent": 56}], "energies_looked_at_eV": [-1.1, 6.2]}, "LAK, a meta-GGA made for gaps and bonding": {"k_mesh": "3×3×3, through Γ", "spin": "It was started with a moment, and the array's moments are all parallel. An edge's level is the two spins' mean.", "outcome": "Each dopant gives 1 free electron to the host's conduction band, or 7.7×10²⁰ cm⁻³.", "moment_bohr_magnetons": {"cell": 0.98, "in_the_dopant's_sphere": 0.75, "in_its_neighbours'": 0.05}, "undoped_gap_eV": 1.978, "gap_change_eV": 0.067, "conduction_edge": {"shift_eV": 0.039, "weight_kept_percent": 98, "on_the_dopant_percent": 0.5, "minority_spin_over_majority_eV": 0.008}, "valence_edge": {"shift_eV": -0.028, "weight_kept_percent": 96, "on_the_dopant_percent": 0.2, "minority_spin_over_majority_eV": 0.004}, "free_electrons": {"with_the_dopant": {"fermi_level_above_the_conduction_edge_eV": 0.942, "fermi_level_above_the_valence_edge_eV": 2.987, "absorption_edge's_rise_eV": 1.009, "optical_mass_in_electron_masses": 0.404, "unscreened_plasma_energy_eV": 1.62}, "undoped_in_a_uniform_background": {"gap_change_eV": 0.01, "fermi_level_above_the_conduction_edge_eV": 0.973, "absorption_edge's_rise_eV": 0.984, "optical_mass_in_electron_masses": 0.393, "unscreened_plasma_energy_eV": 1.64}, "undoped_with_rigid_bands": {"fermi_level_above_the_conduction_edge_eV": 0.971, "absorption_edge's_rise_eV": 0.973, "optical_mass_in_electron_masses": 0.393, "optical_mass_by_axis": {"across c": 0.39, "along c": 0.399}, "unscreened_plasma_energy_eV": 1.64, "states_at_the_fermi_level_per_eV_cm3": 1.5e+21}}, "band_at_the_fermi_surface": {"slope_over_the_undoped_band's": 0.97, "with_only_the_seven_nearest_put_down_to_the_array": 0.97, "with_the_array's_own_slowing": 0.97, "weight_kept_percent": 97, "on_the_dopant_percent": 1.1, "mostly_in_its_shell": "d", "on_the_replaced_atom_when_undoped_percent": 1.0}, "scattering_potential_for_electrons_eV_ang3": 45.0, "dopant's_own_levels": [{"shell": "d", "lies": "in the conduction band", "spin": "majority", "mean_eV": 2.73, "range_eV": [2.72, 2.74], "filled_percent": 98, "on_the_dopant_percent": 74}, {"shell": "d", "lies": "in the conduction band", "spin": "majority", "mean_eV": 4.13, "range_eV": [3.79, 4.49], "filled_percent": 0, "on_the_dopant_percent": 59}, {"shell": "d", "lies": "in the conduction band", "spin": "minority", "mean_eV": 4.63, "range_eV": [4.22, 5.09], "filled_percent": 0, "on_the_dopant_percent": 56}], "energies_looked_at_eV": [-1.2, 5.5]}, "no_result": {"HSE06": "It wasn't run in this cell."}, "agreement": "The methods agree on the number of free carriers. At the undoped lattice the gap widens in r²SCAN, TASK and LAK. Against the rigid bands', the optical mass changes by no more than 8% in TASK and LAK."}, "run_times": ["PBEsol relaxation of a doped cell in VASP, 12 runs (28 to 63 atoms): 154 to 2,190 s each on 8 vCPUs (AMD EPYC, Intel Xeon).", "r²SCAN relaxation of a doped cell in VASP, 16 runs (28 to 112 atoms): 997 to 10,572 s each on 32 vCPUs (AMD EPYC, Intel Xeon).", "r²SCAN relaxation of a doped cell in VASP, 2 runs (28 atoms): 931 to 1,612 s each on 16 vCPUs (AMD EPYC, Intel Xeon).", "r²SCAN bands of the doped cell in VASP (112 atoms): 4,775 s on 32 vCPUs (AMD EPYC).", "r²SCAN bands of the undoped cell in VASP (112 atoms): 1,329 s on 32 vCPUs (Intel Xeon).", "r²SCAN bands of the undoped cell with carriers in a uniform background in VASP (112 atoms): 1,928 s on 32 vCPUs (AMD EPYC).", "TASK bands of the doped cell in VASP (112 atoms): 9,103 s on 32 vCPUs (Intel Xeon).", "TASK bands of the undoped cell in VASP (112 atoms): 3,031 s on 32 vCPUs (AMD EPYC).", "TASK bands of the undoped cell with carriers in a uniform background in VASP (112 atoms): 2,335 s on 32 vCPUs (AMD EPYC).", "LAK bands of the doped cell in VASP (112 atoms): 4,131 s on 32 vCPUs (AMD EPYC).", "LAK bands of the undoped cell in VASP (112 atoms): 1,080 s on 32 vCPUs (Intel Xeon).", "LAK bands of the undoped cell with carriers in a uniform background in VASP (112 atoms): 1,717 s on 32 vCPUs (AMD EPYC).", "r²SCAN stress of the doped cell in VASP (112 atoms): 9,508 s on 32 vCPUs (AMD EPYC).", "r²SCAN stress of the undoped cell in VASP (112 atoms): 1,818 s on 32 vCPUs (AMD EPYC)."]}